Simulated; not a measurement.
{"formula": "Ta2Te", "space_group": "P4/nmm", "property": "one free layer's structure and bands, and the energy to peel it off the crystal", "method": {"name": "r²SCAN+rVV10", "program": "dft", "known_error": "In our tests its exfoliation energies lay within the wide scatter of measurements for three crystals and 35% under the one measurement for a fourth, and of gapless layers only graphene has been compared, whose work function it put 0.3 eV too low."}, "notes": ["The layer's values leave out spin–orbit coupling.", "The shortest contact between the crystal's layers is Te–Te.", "The layer was relaxed with about 14 Å of vacuum between its images, keeping its symmetry, and wasn't tested for distortions or unstable vibrations. Its cell is converged to about 0.3% by its stress, with any steps made between relaxations in fixed cells.", "The space group and the ground state are the bulk crystal's, as are the sizes of the errors in the later notes, though their warnings about the method hold for the layer too."], "structure": {"free_layer": {"layer_group_in_its_standard_setting": "p4/nmm", "cell": {"a": 3.454, "b": 3.454, "gamma": 90.0}, "columns": ["element", "x", "y", "height_Å"], "atoms": [["Ta", 0.0, 0.0, -2.285], ["Ta", 0.5, 0.5, -0.767], ["Ta", 0.0, 0.0, 0.767], ["Ta", 0.5, 0.5, 2.285], ["Te", 0.5, 0.5, -3.808], ["Te", 0.0, 0.0, 3.808]], "relaxed_in": "r²SCAN+rVV10"}, "bulk_crystal": {"origin_choice": 2, "cell": {"a": 3.447, "c": 10.876}, "sites": [["Ta", "2c", 0.25, 0.25, 0.0704], ["Ta", "2c", 0.25, 0.25, 0.7891], ["Te", "2c", 0.25, 0.25, 0.3513]], "relaxed_in": "r²SCAN+rVV10", "starting_structure": "a calculated one, made by putting other elements into a structure from the Materials Project or the Crystallography Open Database and relaxing it with the learned potential PET-OMat"}}, "values": {"exfoliation_energy_meV_per_Å2": 32.8, "exfoliation_energy_meV_per_atom": 65, "layer_band_gap_eV": 0.0, "layer_states_at_fermi_level_per_eV_per_atom": 0.88, "layer_work_function_eV": 3.79, "layer_magnetic_order": "none", "layer_thickness_between_outermost_nuclei_Å": 7.62, "layer_strain_when_freed_percent": 0.2, "layer_spacing_in_the_crystal_Å": 10.88, "shortest_contact_between_layers_Å": 4.05}, "ground_state": {"method": "r²SCAN+rVV10", "program": "dft", "energy_above_hull_meV_per_atom": 2, "magnetic_order": "none"}, "run_times": {"this_property": ["r²SCAN+rVV10 single point, 5 runs (6 atoms): from 15 s (256 k-points, cell with vacuum) to 35 s (256 k-points, spin-polarised, cell with vacuum) on 4 vCPUs, summing to 2.0 min.", "r²SCAN+rVV10 single point (6 atoms, 1,536 k-points): 17 s on 16 vCPUs (AMD EPYC).", "r²SCAN+rVV10 relaxation in a fixed cell, 3 runs (6 atoms, 256 k-points, cell with vacuum, 4 steps): 9 to 10 s each on 16 vCPUs (AMD EPYC), summing to 29 s.", "r²SCAN+rVV10 single point with band energies (6 atoms, 256 k-points, bands at 100 k-points, cell with vacuum): 10 s on 16 vCPUs (AMD EPYC).", "Together these used 23 vCPU-minutes."]}}